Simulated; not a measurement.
{"formula": "La8IrCu2", "space_group": "C2/m", "property": "electric field gradients and quadrupole couplings", "method": {"name": "r²SCAN", "program": "our DFT code", "known_error": "In our tests on 74 crystals, none a known magnet or with a U, 83 quadrupole couplings lay typically 10% from the measured ones, but small ones can be far off, and in four salts with nearly degenerate d orbitals Fe's Mössbauer splittings were mostly 1.6 to 3 times too large."}, "notes": ["The gradients are for atoms at rest. Vzz is the tensor's principal value of largest size. A coupling is the size of eQVzz/h, for the isotope's tabulated quadrupole moment Q (Stone, IAEA, INDC(NDS)-0833, 2021). A site's number counts its element's sites in the structure's order. The gradients are calculated with harder PAW data than usual, which can change the gradients at elements other than Ir by about a tenth.", "Spin–orbit coupling is left out, which can move the gradients at and beside Ir. In our tests it moved some heavy elements' by next to nothing, and Bi's in Bi₂Se₃ by over half.", "The gradient at Ir is less sure than the known error says. In our repeats of gradients over 0.3 × 10²¹ V/m² that passed our other checks, our DFT code's and VASP's sizes differed by over a quarter at 17 of 48 sites of Ni and 12 of 44 of Ir, against 4% of all others.", "The gradients are those of the magnetic state, whose order, uneven filling of the orbitals or slight distortion can give a site a gradient or an asymmetry that the structure's symmetry forbids. Where it makes a site's atoms differ, the largest is given. An NQR line leaves out the hyperfine field of that order, which would split it."], "caution": "Some of these results are doubtful; see the notes after them.", "structure": {"cell": {"a": 18.954, "b": 4.049, "c": 9.262, "beta": 92.4}, "sites": [["La", "4i", 0.0943, 0, 0.5057], ["La", "4i", 0.1548, 0, 0.9899], ["La", "4i", 0.2672, 0, 0.6679], ["La", "4i", 0.4978, 0, 0.7884], ["Ir", "2a", 0, 0, 0], ["Cu", "4i", 0.3386, 0, 0.2678]], "relaxed_in": "r²SCAN", "starting_structure": "a calculated one from the Alexandria database"}, "values": {"sites": {"La1": {"Vzz_1e21_V_per_m2": 9.43, "asymmetry": 0.43, "isotope": "139La", "quadrupole_coupling_size_MHz": 47.0, "highest_NQR_line_MHz": 9.88}, "La2": {"Vzz_1e21_V_per_m2": -2.61, "asymmetry": 0.34, "isotope": "139La", "quadrupole_coupling_size_MHz": 13.0, "highest_NQR_line_MHz": 2.75}, "La3": {"Vzz_1e21_V_per_m2": -5.23, "asymmetry": 0.57, "isotope": "139La", "quadrupole_coupling_size_MHz": 26.1, "highest_NQR_line_MHz": 5.4}, "La4": {"Vzz_1e21_V_per_m2": 4.91, "asymmetry": 0.69, "isotope": "139La", "quadrupole_coupling_size_MHz": 24.4, "highest_NQR_line_MHz": 4.97}, "Cu": {"Vzz_1e21_V_per_m2": -3.89, "asymmetry": 0.07, "isotope": "63Cu", "quadrupole_coupling_size_MHz": 20.7, "highest_NQR_line_MHz": 10.3}}}, "ground_state": {"method": "r²SCAN", "program": "our DFT code", "energy_above_hull_meV_per_atom": 44, "magnetic_order": "ferromagnetic", "kind_of_order_is_decided_in_this_method": false}, "notes_on_the_results": {"notes": ["By Löwdin's projections, Ir's d orbitals hold 8.08 electrons, and dxy + dx²−y² − (dxz + dyz)/2 − dz² is +0.03, with z along the axis of Vzz. These counts move charge from anions to cations, so they compare only between sites with like neighbours, and to about 0.03 electron. A positive imbalance makes Vzz more positive, but uneven p orbitals, which aren't counted, often outweigh it.", "At La1, La2, La3, La4 and Cu, a coarser mesh of k-points may change the gradient by up to a quarter, or by 0.04 × 10²¹ V/m² where it is small.", "Where the asymmetry is near 1, Vzz's sign and axis say little.", "The remaining notes are on the crystal's structure and ground state.", "The magnetic order is undecided, since a rougher run with opposed spins, which are slight within the atomic spheres, ended near or below parallel spins and wasn't followed up. DFT often gives a metal weak moments that the real one lacks, so this one's may not be real."]}, "run_times": {"this_property": ["Our DFT code, r²SCAN single point with electric field gradients, 2 runs (11 atoms, spin-polarised, 800 eV cutoff): 6.6 min (270 k-points) and 13 min (576 k-points) on 16 vCPUs (Intel Xeon).", "Our DFT code, r²SCAN single point (11 atoms, 270 k-points, spin-polarised): 3.2 min on 16 vCPUs (Intel Xeon).", "Together these used 6.0 vCPU-hours."]}}